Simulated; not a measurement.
{"formula": "Gd2Si2O7", "space_group": "P2_1/c", "property": "phonon spectrum", "method": {"name": "harmonic phonons by finite displacements in r²SCAN", "program": "The DFT code for the forces and phonopy 4.13 for the interpolation, with our own scripts for the force constants and sums", "known_error": "In our tests of r²SCAN on magnetic insulators, mostly with a U, the highest optical frequency at Γ, without any longitudinal shift, was typically 1% from the measured one and at worst 35% (17 crystals), and the entropy, which lacks the spins' part, up to 22% too low (4)."}, "notes": ["The force constants are from frozen waves at 8 distinct wavevectors, on a superlattice that is at least 13 Å across.", "The LO–TO splitting is from Born charges and ε∞ found by perturbation theory with PBEsol, on the crystal as relaxed in PBEsol, so the longitudinal modes and the highest frequency are less sure than the rest.", "The optical frequencies at Γ are without the shift of the longitudinal modes.", "The sums over the modes are given whether or not the crystal survives to each temperature, and leave out anharmonicity, thermal expansion and the spins' part.", "The forces are those of its calculated ferrimagnetic order at 0 K.", "An instability between the calculated wavevectors could be missed, as could a weak one to a uniform strain.", "The Debye temperature is that of a Debye spectrum with the same mean frequency, and can lie far from the usual one, which rests on the sound waves.", "The dispersion's lines are in the reciprocal axes of the conventional cell, and run from Γ up to the wave that doubles the primitive cell. A point with * is interpolated, which is least sure for the lowest branches, and can make a real mode imaginary. At ζ = 0 the longitudinal modes have their shift for that direction. Only the lowest and the highest modes are listed, and … stands for the rest.", "Wavevectors q are in the reciprocal axes of the conventional cell.", "The remaining notes are on the crystal's structure and ground state.", "The measured crystal that matches it was made under high pressure, and may be only metastable at normal pressure.", "A real form can lie above another if it is made at high pressure or temperature. DFT can also misrank two forms, as r²SCAN puts rutile above anatase, and hcp Co above bcc.", "The gap in r²SCAN is typically 20 to 30% too narrow, by our tests.", "r²SCAN can choose the wrong magnetic order, or give one to a crystal that really has none."], "caution": "The crystal's structure or ground state is in some doubt; see the notes after the results.", "values": {"has_imaginary_modes": false, "highest_frequency_cm-1": 1050, "optical_frequencies_at_gamma_cm-1": [53, 62, 66, 73, 77, 80, 83, 96, 97, 101, 106, 107, 118, 118, 121, 126, 137, 140, 142, 146, 150, 167, 170, 171, 183, 184, 185, 191, 193, 197, 208, 208, 213, 219, 222, 232, 238, 241, 243, 251, 252, 254, 254, 256, 260, 272, 273, 280, 280, 282, 286, 292, 300, 303, 315, 316, 324, 329, 348, 351, 356, 363, 365, 371, 372, 373, 381, 382, 394, 416, 428, 430, 431, 437, 439, 459, 466, 469, 470, 480, 489, 494, 494, 495, 505, 509, 513, 521, 530, 533, 540, 544, 554, 554, 570, 570, 571, 727, 728, 732, 732, 841, 842, 843, 845, 871, 874, 895, 896, 904, 904, 904, 910, 920, 926, 934, 939, 943, 945, 946, 961, 963, 978, 983, 983, 985, 1000, 1006, 1030], "highest_longitudinal_frequency_at_gamma_cm-1": 1050, "frequencies_at_zone_boundary_cm-1": {"q = (0, 0, 1/2)": [34, 34, 39, 39, 65, 65, 83, 83, 86, 86, 98, 98, 100, 100, 105, 105, 117, 117, 131, 131, 140, 140, 145, 145, 169, 169, 175, 175, 185, 185, 199, 199, 200, 200, 226, 226, 234, 234, 236, 236, 242, 242, 244, 244, 254, 254, 267, 267, 274, 274, 276, 276, 282, 282, 297, 297, 307, 307, 328, 328, 341, 341, 355, 355, 364, 364, 370, 370, 378, 378, 389, 389, 424, 424, 433, 433, 438, 438, 459, 459, 472, 472, 486, 486, 497, 497, 506, 506, 511, 511, 530, 530, 540, 540, 555, 555, 568, 568, 573, 573, 730, 730, 732, 732, 841, 841, 845, 845, 876, 876, 896, 896, 902, 902, 912, 912, 923, 923, 936, 936, 945, 945, 962, 962, 971, 971, 987, 987, 1000, 1000, 1036, 1036], "q = (1/2, 0, 1/2)": [44, 44, 62, 62, 82, 82, 92, 92, 102, 102, 105, 105, 121, 121, 123, 123, 128, 128, 134, 134, 152, 152, 161, 161, 172, 172, 182, 182, 188, 188, 202, 202, 209, 209, 212, 212, 223, 223, 231, 231, 234, 234, 244, 244, 251, 251, 261, 261, 271, 271, 273, 273, 282, 282, 299, 299, 318, 318, 322, 322, 338, 338, 352, 352, 357, 357, 371, 371, 379, 379, 395, 395, 419, 419, 431, 431, 445, 445, 450, 450, 469, 469, 478, 478, 488, 488, 506, 506, 516, 516, 524, 524, 540, 540, 556, 556, 558, 558, 572, 572, 728, 728, 739, 739, 841, 841, 844, 844, 885, 885, 896, 896, 907, 907, 915, 915, 926, 926, 937, 937, 945, 945, 954, 954, 975, 975, 980, 980, 1000, 1000, 1040, 1040], "q = (0, 1/2, 0)": [56, 56, 65, 65, 78, 78, 85, 85, 91, 91, 97, 97, 106, 106, 117, 117, 124, 124, 133, 133, 137, 137, 149, 149, 162, 162, 180, 180, 190, 190, 199, 199, 205, 205, 213, 213, 226, 226, 230, 230, 233, 233, 248, 248, 253, 253, 264, 264, 268, 268, 278, 278, 288, 288, 292, 292, 314, 314, 329, 329, 343, 343, 355, 355, 364, 364, 371, 371, 382, 382, 401, 401, 418, 418, 425, 425, 444, 444, 451, 451, 464, 464, 481, 481, 490, 490, 505, 505, 514, 514, 525, 525, 536, 536, 546, 546, 572, 572, 578, 578, 725, 725, 733, 733, 849, 849, 853, 853, 887, 887, 893, 893, 902, 902, 908, 908, 923, 923, 932, 932, 943, 943, 957, 957, 976, 976, 990, 990, 1001, 1001, 1034, 1034], "q = (1/2, 0, 0)": [57, 61, 66, 67, 76, 86, 86, 98, 101, 105, 105, 108, 111, 115, 126, 127, 130, 132, 135, 136, 142, 147, 148, 156, 172, 177, 183, 186, 190, 197, 197, 199, 204, 207, 211, 212, 221, 225, 226, 232, 232, 233, 244, 246, 255, 257, 261, 261, 262, 267, 273, 282, 282, 290, 300, 304, 313, 320, 322, 324, 334, 344, 345, 356, 357, 357, 368, 369, 372, 379, 388, 397, 419, 431, 432, 435, 436, 443, 447, 454, 465, 470, 472, 478, 490, 495, 500, 511, 511, 515, 530, 535, 538, 540, 543, 554, 558, 562, 568, 580, 729, 730, 736, 737, 841, 841, 843, 845, 881, 892, 895, 896, 902, 907, 917, 918, 922, 932, 934, 940, 943, 949, 951, 955, 971, 977, 981, 982, 986, 1008, 1033, 1049], "q = (0, 1/2, 1/2)": [67, 67, 72, 72, 74, 74, 78, 78, 89, 89, 95, 95, 112, 112, 114, 114, 128, 128, 131, 131, 137, 137, 140, 140, 170, 170, 172, 172, 193, 193, 198, 198, 209, 209, 218, 218, 221, 221, 230, 230, 238, 238, 244, 244, 254, 254, 255, 255, 274, 274, 274, 274, 286, 286, 294, 294, 316, 316, 326, 326, 340, 340, 362, 362, 368, 368, 371, 371, 383, 383, 395, 395, 418, 418, 432, 432, 442, 442, 446, 446, 464, 464, 480, 480, 495, 495, 502, 502, 515, 515, 522, 522, 541, 541, 546, 546, 574, 574, 575, 575, 725, 725, 734, 734, 849, 849, 853, 853, 887, 887, 894, 894, 902, 902, 907, 907, 924, 924, 931, 931, 946, 946, 954, 954, 976, 976, 988, 988, 1000, 1000, 1037, 1037], "q = (1/2, 1/2, 0)": [77, 77, 79, 79, 92, 92, 95, 95, 101, 101, 107, 107, 110, 110, 119, 119, 134, 134, 142, 142, 151, 151, 160, 160, 164, 164, 180, 180, 185, 185, 199, 199, 204, 204, 212, 212, 226, 226, 228, 228, 237, 237, 239, 239, 256, 256, 259, 259, 264, 264, 271, 271, 294, 294, 294, 294, 325, 325, 330, 330, 337, 337, 346, 346, 359, 359, 381, 381, 383, 383, 394, 394, 406, 406, 421, 421, 448, 448, 454, 454, 470, 470, 477, 477, 488, 488, 496, 496, 508, 508, 523, 523, 539, 539, 547, 547, 566, 566, 581, 581, 729, 729, 731, 731, 846, 846, 854, 854, 868, 868, 893, 893, 918, 918, 918, 918, 924, 924, 934, 934, 942, 942, 958, 958, 972, 972, 991, 991, 1013, 1013, 1025, 1025], "q = (1/2, 1/2, 1/2)": [80, 80, 83, 83, 93, 93, 94, 94, 99, 99, 107, 107, 108, 108, 122, 122, 133, 133, 139, 139, 152, 152, 155, 155, 164, 164, 182, 182, 186, 186, 198, 198, 203, 203, 222, 222, 228, 228, 229, 229, 237, 237, 237, 237, 251, 251, 257, 257, 264, 264, 266, 266, 296, 296, 301, 301, 319, 319, 327, 327, 339, 339, 351, 351, 367, 367, 373, 373, 386, 386, 393, 393, 404, 404, 422, 422, 444, 444, 452, 452, 474, 474, 478, 478, 483, 483, 503, 503, 509, 509, 522, 522, 536, 536, 547, 547, 566, 566, 581, 581, 729, 729, 730, 730, 848, 848, 852, 852, 868, 868, 894, 894, 914, 914, 918, 918, 930, 930, 935, 935, 944, 944, 953, 953, 979, 979, 983, 983, 1019, 1019, 1020, 1020]}, "dispersion_cm-1": {"(ζ, 0, 0)": {"ζ = 0": [0, 0, 0, 53, 62, 66, 73, 77, 80, 83, 96, 97, 101, 107, 107, 118, 118, "…", 985, 987, 1006, 1030, 1048], "ζ = 1/4*": [36, 40, 54, 68, 72, 81, 83, 87, 93, 97, 101, 102, 104, 111, 113, "…", 986, 987, 1011, 1027, 1049], "ζ = 1/2": [57, 61, 66, 67, 76, 86, 86, 98, 101, 105, 105, 108, 111, 115, 126, "…", 982, 986, 1008, 1033, 1049]}, "(0, ζ, 0)": {"ζ = 0": [0, 0, 0, 53, 62, 66, 73, 77, 81, 83, 97, 98, 101, 106, 107, 118, 118, "…", 985, 1000, 1006, 1015, 1044], "ζ = 1/4*": [27, 36, 62, 70, 71, 77, 77, 79, 84, 84, 92, 98, 101, 103, 111, "…", 991, 1000, 1010, 1015, 1042], "ζ = 1/2": [56, 56, 65, 65, 78, 78, 85, 85, 91, 91, 97, 97, 106, 106, 117, 117, 124, 124, 133, 133, 137, 137, 149, 149, 162, 162, 180, 180, 190, 190, "…", 957, 957, 976, 976, 990, 990, 1001, 1001, 1033, 1033]}, "(0, 0, ζ)": {"ζ = 0": [0, 0, 0, 57, 62, 66, 73, 77, 80, 83, 96, 97, 101, 107, 108, 118, 118, "…", 985, 999, 1006, 1030, 1034], "ζ = 1/4*": [18, 19, 42, 51, 55, 66, 70, 82, 84, 87, 94, 99, 103, 103, 107, "…", 987, 999, 1003, 1033, 1035], "ζ = 1/2": [34, 34, 39, 39, 65, 65, 83, 83, 86, 86, 98, 98, 100, 100, 105, 105, 117, 117, 131, 131, 140, 140, 145, 145, 169, 169, 175, 175, 185, 185, "…", 962, 962, 971, 971, 987, 987, 1000, 1000, 1036, 1036]}}, "density_of_states": {"bin_width_cm-1": 100, "percent_of_modes": [8, 16, 18, 13, 11, 10, 0, 3, 6, 13, 2]}, "mean_frequency_cm-1": 444, "mean_frequency_by_element_cm-1": {"Gd": 129, "Si": 594, "O": 491}, "debye_temperature_of_the_mean_frequency_K": 852, "widest_gap_cm-1": 143, "branch_groups": [{"branches": 100, "range_cm-1": [0, 582], "kinetic_energy_percent": {"O": 63, "Gd": 24, "Si": 13}}, {"branches": 4, "range_cm-1": [725, 748], "kinetic_energy_percent": {"O": 68, "Si": 32}}, {"branches": 4, "range_cm-1": [840, 854], "kinetic_energy_percent": {"O": 85, "Si": 15}}, {"branches": 24, "range_cm-1": [868, 1050], "kinetic_energy_percent": {"O": 63, "Si": 37}}], "zero_point_energy_meV_per_atom": 82.6, "vibrational_free_energy_meV_per_atom": {"50 K": 82, "100 K": 81, "200 K": 73, "298 K": 58, "600 K": -21, "1000 K": -177}, "vibrational_entropy_J_per_K_mol_atoms": {"50 K": 1.2, "100 K": 4.5, "200 K": 11.5, "298 K": 17.6, "600 K": 31.5, "1000 K": 43.2}, "isochoric_heat_capacity_J_per_K_mol_atoms": {"50 K": 2.7, "100 K": 7.0, "200 K": 13.3, "298 K": 17.1, "600 K": 22.1, "1000 K": 23.8}, "isochoric_specific_heat_at_298_K_J_per_g_K": 0.39, "mean_on_site_force_constant_N_per_m": {"Gd": 201, "Si": 747, "O": 295}, "rms_displacement_along_one_axis_at_298_K_Å": {"Gd": 0.071, "Si": 0.065, "O": 0.082}, "rms_displacement_along_one_axis_at_0_K_Å": {"Gd": 0.032, "Si": 0.04, "O": 0.055}, "rms_displacement_by_axis_at_298_K_Å": {"Gd": {"a": 0.067, "b": 0.076, "c": 0.069}, "Si": {"a": 0.063, "b": 0.067, "c": 0.067}, "O": {"a": 0.079, "b": 0.083, "c": 0.081}}}, "structure": {"cell": {"a": 6.561, "b": 6.658, "c": 12.551, "beta": 107.79}, "sites": [["Gd", "4e", 0.0284, 0.1084, 0.3624], ["Gd", "4e", 0.3483, 0.1783, 0.1545], ["Si", "4e", 0.2098, 0.5766, 0.3894], ["Si", "4e", 0.3967, 0.674, 0.085], ["O", "4e", 0.0033, 0.7217, 0.3328], ["O", "4e", 0.1619, 0.108, 0.9601], ["O", "4e", 0.2241, 0.0113, 0.5487], ["O", "4e", 0.2901, 0.6685, 0.6505], ["O", "4e", 0.2972, 0.5092, 0.2873], ["O", "4e", 0.3742, 0.0901, 0.341], ["O", "4e", 0.4074, 0.7167, 0.4683]], "relaxed_in": "r²SCAN", "starting_structure": "a measured one from the Crystallography Open Database"}, "ground_state": {"method": "r²SCAN", "program": "dft", "energy_above_hull_meV_per_atom": 12, "magnetic_order": "ferrimagnetic", "kind_of_order_is_decided_in_this_method": false}, "notes_on_the_results": {"notes": ["The zone's boundary is listed only where a wave doubles the cell. The softest mode there has 69% of its kinetic energy on Gd, 21% on O and 11% on Si.", "The remaining notes are on the crystal's structure and ground state.", "The crystal lies 12 meV per atom above another structure of this formula, a measured one (COD 8103805) in space group P-1.", "The magnetic order is undecided, since the lowest states are too close to rank with confidence. Its opposed Gd moments are equal, as in an antiferromagnet, and it counts as ferrimagnetic only because no symmetry relates their sites."]}, "run_times": {"this_property": ["r²SCAN single point, 299 runs (spin-polarised): from 41 s (44 atoms, 32 k-points) to 8.8 min (88 atoms, 16 k-points) on 16 vCPUs, summing to 10 h.", "PBEsol single point, 2 runs (44 atoms, spin-polarised): 26 s (24 k-points) and 28 s (72 k-points) on 16 vCPUs.", "PBEsol relaxation (44 atoms, 24 k-points, spin-polarised, 6 steps): 33 s on 16 vCPUs (AMD EPYC).", "PBEsol single point with band energies, 3 runs (44 atoms, 72 k-points, spin-polarised): from 54 s (bands at 20 k-points) to 59 s (bands at 55 k-points) on 16 vCPUs (AMD EPYC), summing to 2.8 min.", "PBEsol DFPT permittivity and Born charges with their ground state (44 atoms, 24 k-points, 96-point k-mesh for the field's response in a reduced basis, spin-polarised): 11 min on 16 vCPUs (AMD EPYC).", "phonopy, phonon spectrum and thermal properties from given force constants (44 atoms): 14 s on 4 vCPUs (AMD EPYC).", "phonopy, phonon density of states from given force constants (44 atoms): 4 s on 4 vCPUs (AMD EPYC).", "phonopy, phonon dispersion from given force constants (44 atoms): 2 s on 4 vCPUs (AMD EPYC).", "Together these used 167 vCPU-hours."]}}